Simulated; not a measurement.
{"formula": "C7H3N2O6Rb", "space_group": "C2/c", "property": "band gap under pressure", "method": {"name": "r²SCAN+rVV10, from cells of slightly less and more volume with the shape and atoms relaxed, at 0 K", "program": "dft", "known_error": "In our tests of r²SCAN on nine mostly stiff crystals without moments, the gap's dE/d ln V was on average 1.0 eV from the measured one and its dE/dP 7 meV per GPa, though a soft crystal's error per GPa can be many times that."}, "notes": ["The remaining notes are on the crystal's structure and ground state.", "The gap in r²SCAN+rVV10 is typically 20 to 30% too narrow, by our tests."], "caution": "Some of these results are doubtful; see the notes after them.", "structure": {"cell": {"a": 10.058, "b": 18.461, "c": 7.391, "beta": 138.51}, "sites": [["Rb", "4e", 0, 0.0451, 0.25], ["C", "4e", 0, 0.6342, 0.25], ["C", "4e", 0, 0.7868, 0.25], ["C", "4e", 0, 0.869, 0.25], ["C", "8f", 0.0523, 0.251, 0.9592], ["C", "8f", 0.0542, 0.3262, 0.9568], ["O", "8f", 0.0128, 0.1006, 0.9145], ["O", "8f", 0.096, 0.4315, 0.1625], ["O", "8f", 0.2051, 0.3314, 0.3909], ["N", "8f", 0.1222, 0.366, 0.1857], ["H", "4e", 0, 0.5757, 0.25], ["H", "8f", 0.092, 0.222, 0.1218]], "relaxed_in": "r²SCAN+rVV10", "starting_structure": "a measured one from the Crystallography Open Database"}, "values": {"gap_slope_with_pressure_meV_per_GPa": -26.5, "gap_slope_with_log_volume_eV": 0.4, "least_direct_gap_slope_with_log_volume_eV": 0.29, "hydrostatic_bulk_modulus_GPa": 15.1}, "ground_state": {"method": "r²SCAN+rVV10", "program": "dft", "energy_above_hull_meV_per_atom": 508, "band_gap_eV": 1.96, "magnetic_order": "none"}, "notes_on_the_results": {"notes": ["With 2% less and more volume (steps of 0.02 in ln V), and the shape and atoms relaxed, the pressure changes by +0.32 and −0.28 GPa, which is a bulk modulus of 15.1 GPa. Each 1% of volume changes a by 0.51%, b by 0.11% and c by 0.21%, and the angles too.", "The r²SCAN+rVV10 gap changes by −9 meV when squeezed and by +7 meV when stretched, so dE/d ln V is 0.40 eV and dE/dP is −26.5 meV per GPa.", "The least direct gap changes by −6 meV when squeezed and by +6 meV when stretched, so its dE/d ln V is 0.29 eV and its dE/dP is −19.6 meV per GPa.", "In this method a strain lowers the structure's energy, so it is mechanically unstable, and these results are for it with its symmetry kept.", "A slope of under 1 eV in the volume is within the method's error, so even its sign is unsure.", "The remaining notes are on the crystal's structure and ground state.", "Its volume ends 6% smaller than in the measured structure from which it began."]}, "run_times": {"this_property": ["r²SCAN+rVV10 relaxation in a fixed cell, 9 runs (38 atoms, 90 k-points): from 27 s (2 steps) to 67 s (4 steps) on 16 vCPUs (Intel Xeon), summing to 7.1 min.", "r²SCAN+rVV10 single point with band energies, 3 runs (38 atoms, 24 k-points): from 18 s (bands at 52 k-points) to 27 s (bands at 51 k-points) on 16 vCPUs (Intel Xeon), summing to 66 s.", "Together these used 2.2 vCPU-hours."]}}